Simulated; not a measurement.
{"formula": "GaRhF6", "space_group": "R-3", "property": "surface energy and band edges", "of": {"face": "(1 0 -1 1)", "terminations": ["F, with Ga at 0.40 Å beneath it as cut", "F, with F at 0.59 Å and Rh at 1.04 Å beneath it as cut"]}, "method": {"name": "r²SCAN on a slab", "program": "dft"}, "notes": ["The cut breaks 8.7 Ga–F (1.89 Å) and 4.4 Rh–F (1.98 Å) bonds per nm², for the two new faces together.", "The slab's two sides differ, so its energy and stress are their means, and any pair of numbers is in the order of the terminations.", "The slab is bare and stoichiometric. A learned potential (PET-OMat) chose its cut.", "The remaining notes are on the crystal's structure and ground state.", "In our tests on compounds of Rh, Ir, Pd, Pt or Au with oxygen or a halogen, the gap in r²SCAN was typically 30 to 50% narrower than HSE06's, which may itself be too wide."], "caution": "Some of these results are doubtful; see the notes after them.", "structure": {"cell": {"a": 4.899, "c": 13.388}, "sites": [["Ga", "3a", 0, 0, 0], ["Rh", "3b", 0, 0, 0.5], ["F", "18f", 0.009, 0.3591, 0.7478]], "relaxed_in": "r²SCAN", "starting_structure": "a calculated one, made by putting other elements into a structure from the Materials Project or the Crystallography Open Database and relaxing it with the learned potential PET-OMat", "slab": {"atoms": 40, "thickness_A": 20.2, "surface_cell": {"a": 4.9, "b": 5.28, "gamma": 117.6}}}, "values": {"mean_surface_energy_J_per_m2": null, "ionisation_energy_eV": null, "electron_affinity_eV": null}, "ground_state": {"method": "r²SCAN", "program": "dft", "energy_above_hull_meV_per_atom": 25, "magnetic_order": "none"}, "notes_on_the_results": {"notes": ["As cut, the slab has an electric field inside, from a polar cut or from charge that passes between its sides, and it wasn't relaxed. Another termination of this face needn't have one. Such a field tilts a slab's levels, and makes its energy depend on its thickness. So its figures are unreliable, and none is given as a value."], "on_the_method": {"known_error": "None applies, since it gives no value."}}, "run_times": {"this_property": ["The learned potential PET-OMat, first guess at the structure, which DFT may not use (8 atoms): 10 s on 4 vCPUs (AMD EPYC).", "The learned potential PET-OMat, screening and relaxations of candidate slabs, 3 runs (at most 128 atoms): from 77 s (1 face) to 7.5 min (14 faces) on 16 vCPUs, summing to 10 min.", "r²SCAN relaxation in a fixed cell, 6 runs (cell with vacuum): from 14 s (24 atoms, 16 k-points, 6 steps) to 39 s (80 atoms, 8 k-points, 5 steps) on 16 vCPUs (AMD EPYC), summing to 2.5 min.", "r²SCAN single point, 10 runs: from 11 s (24 atoms, 20 k-points, cell with vacuum) to 1.9 min (40 atoms, 132 k-points, cell with vacuum) on 16 vCPUs (AMD EPYC), summing to 4.9 min.", "r²SCAN single point, 6 runs: from 9 s (8 atoms, 140 k-points) to 20 s (32 atoms, 6 k-points, cell with vacuum) on 4 vCPUs (AMD EPYC), summing to 83 s.", "r²SCAN single point with band energies, 3 runs (cell with vacuum): from 29 s (40 atoms, 20 k-points, bands at 38 k-points) to 62 s (80 atoms, 12 k-points, bands at 29 k-points) on 16 vCPUs (AMD EPYC), summing to 2.1 min.", "r²SCAN single point with band energies, 2 runs (8 atoms, bands at 1 k-point): 5 s (98 k-points) and 6 s (100 k-points) on 4 vCPUs (AMD EPYC).", "HSE06 single point with band energies (8 atoms, 100 k-points, bands at 1 k-point): 9 s on 16 vCPUs (AMD EPYC).", "HSE06 single point, 3 runs (cell with vacuum): from 25 s (24 atoms, 9 k-points) to 84 s (48 atoms, 6 k-points) on 16 vCPUs (AMD EPYC), summing to 2.4 min.", "Together these used 6.1 vCPU-hours.", "These runs were for 4 cuts of its faces together."]}}